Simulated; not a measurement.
{"formula": "Ba8Bi5F", "space_group": "I-4", "property": "Bader charges", "method": {"name": "r²SCAN+rVV10, with Bader's analysis of the density", "program": "our DFT code", "known_error": "In our tests on over 100 crystals, our DFT code's and VASP's mean charges of an element differed by 0.01 e in the median, and by about 0.3 e at most, in perchlorates, where our DFT code's match a calculation with all the electrons."}, "notes": ["Sites are numbered by element in the order of the structure's list, and are given only where an element's atoms differ by 0.05 e or more.", "A Bader charge is not an oxidation state: in a salt it's usually smaller, and in an alloy it also counts how the atoms share the space.", "Our own script averages the atoms' charges, and gives any maximum of the density on a bond between two like atoms of a non-metal or metalloid to those atoms.", "The values leave out spin–orbit coupling.", "The remaining notes are on the crystal's structure and ground state.", "The ground state's two gaps alone don't show whether spin–orbit coupling has inverted the bands.", "Without spin–orbit coupling, the gap in r²SCAN+rVV10 of a compound of Pb, Bi or Po can be far wider than the real one, as it is in PbTe and Bi₂Te₃.", "With spin–orbit coupling a gap in r²SCAN+rVV10 is usually too narrow, unless the bands are inverted, so it needn't be nearer the real one than the gap without."], "values": {"mean_charges_e": {"Ba": 1.25, "Bi": -1.81, "F": -0.93}, "charges_of_unlike_sites_e": {"Ba1": 1.28, "Ba2": 1.21}, "mean_basin_volumes_Å3": {"Ba": 32.4, "Bi": 57.9, "F": 26.4}}, "structure": {"cell": {"a": 10.367, "c": 10.703}, "sites": [["Ba", "8g", 0.0642, 0.1961, 0.2963], ["Ba", "8g", 0.0779, 0.3161, 0.9276], ["Bi", "2a", 0, 0, 0], ["Bi", "8g", 0.1255, 0.2485, 0.6161], ["F", "2c", 0, 0.5, 0.25]], "relaxed_in": "r²SCAN+rVV10", "starting_structure": "a calculated one from the Alexandria database"}, "ground_state": {"method": "r²SCAN+rVV10", "program": "our DFT code", "energy_above_hull_meV_per_atom": 99, "magnetic_order": "none"}, "run_times": {"this_property": ["Our DFT code, r²SCAN+rVV10 single point with Bader charges (14 atoms, 4×4×4 k-mesh): 43 s on 4 vCPUs (AMD EPYC)."]}}